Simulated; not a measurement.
{"material": "amorphous SiO₂/largely crystalline HfO₂ with an oxide layer of 50% Gd and 50% Sm, at 3.6×10¹⁴ cations/cm²", "family": "thinner and thicker dipole layers between amorphous silica and largely crystalline hafnia", "design": {"dopant": "Sm", "codopant": "Gd", "share": 50, "cations": 4}, "added_cations_1e14_per_cm2": {"Gd": 1.81, "Sm": 1.81}, "method": "Learned potentials made this structure. NEP89 quenched the two films, and PET-MAD relaxed them, and then, with every mass set to 25 u, melted the middle of the stack at 5000 K, held it at 3200 K for 4.5 ps, cooled it to 1400 K in 9 ps and then to 100 K, and relaxed it. r²SCAN in VASP at 420 eV (PAW, Γ point, dipole correction) then relaxed it for up to 12 steps, towards 0.12 eV/Å. Atoms tagged 0 stayed where the potentials put them, and those tagged 2 moved as one body. A threshold shift is the vacuum step of a blank, which is the same stack with a layer of HfO₂, less this stack's. The learned potential is poor for open 4f shells, so it melted Y in place of Gd, and only the DFT relaxation tells the two apart. There Gd is trivalent, with its 4f electrons held in the core, so their levels are left out of the gap. The learned potential is poor for open 4f shells, so it melted Y in place of Sm, and only the DFT relaxation tells the two apart. There Sm is trivalent, with its 4f electrons held in the core, so their levels are left out of the gap. Our DFT code has no PAW file of Eu, Gd or Yb with 4f in the core, so VASP calculated these cells. The undoped ones are our DFT code's. The blank's layer has as many cations as this one. What HSE06 adds to the blank is taken from a blank with eight. No cell was tested for whether bonds still join the silica to the hafnia.", "check_against_measurements": "At this dose the method failed its check. With La, Al and Y, mean shifts from the blank were 0.165 V off, where predicting no shift gives 0.166, though the three came out in the measured order. From the stack with no layer, which wasn't the check's zero, they were 0.05 V off. The measured values were interpolated or scaled from other doses, and the other elements and quantities are unchecked at this one. Measured with Gd alone, in other stacks: about −0.35 V from a cap of unknown dose, though +0.11 V without the gate's silicon overlayer (Caraveo-Frescas et al., Applied Physics Letters, 2012). No measured shift was compared for Sm.", "limits": "There is no silicon channel, gate metal or fixed charge, and the layer was put at the interface by hand. The potentials have no explicit long-range electrostatics. PET-MAD's energies favour large dipoles more than r²SCAN's do, so it probably exaggerates differences between layers. The slab's free faces can set its gap. The melt's height is fixed by an assumed volume for each oxide, which the added thickness mostly repeats.", "note": "This is one small glass. Its step scatters from glass to glass by 0.6 to 1.2 V, depending on the layer, so only the mean of many is a prediction. A state's shares are of its weight inside VASP's PAW spheres, and another division would give other shares.", "caution": "Some of these results are doubtful; see the notes after them.", "zero_of_the_shifts": "The blank only adds HfO₂ to HfO₂, which should shift nothing, yet its vacuum step lies 0.21 ± 0.05 V from that of the stack with no layer, for an unknown cause. So the zero of these shifts is unsure by about that much, and those from the blank were mostly more negative than the measured ones.", "threshold_shift_of_all_cells_V": {"mean": -0.301, "standard_error": 0.076, "cells": 128, "mean_from_the_stack_with_no_layer": -0.088}, "r2SCAN": {"vacuum_step_hafnia_less_silica_eV": 0.322, "slab_gap_eV": 3.753, "highest_filled_state_shares": {"Si": 0.0, "O": 0.92, "Hf": 0.07, "Sm": 0.0, "Gd": 0.01}, "lowest_empty_state_shares": {"Si": 0.29, "O": 0.55, "Hf": 0.01, "Sm": 0.04, "Gd": 0.11}, "threshold_shift_V": -2.186, "largest_force_left_eV_per_angstrom": 0.387, "dopants": {"Gd": {"effective_coordination_number": 4.58, "oxygen_bond_angstrom": 2.241, "share_of_its_oxygens_on_Si": 0.38, "share_of_its_oxygens_on_Hf": 0.5}, "Sm": {"effective_coordination_number": 4.14, "oxygen_bond_angstrom": 2.256, "share_of_its_oxygens_on_Si": 0.44, "share_of_its_oxygens_on_Hf": 0.44}}, "Si_O_Si_bridges": 46, "oxygens_on_one_Si": 4, "O_O_bonds": 0}, "structure_from_the_learned_potentials": {"cell_angstrom": [10.5, 10.5, 28.0], "elements": "Si O Si O O O O O O Si O O O O Si Si O Si O Si O O O O Si O Si Si O O Si O O Si Si Si O O O Si O Si O O O Si Si Si Si O O O O O O O O O O O Si Si O O Si O O Si O O O O Hf O O O O O O O O O O O Hf Hf Hf O Hf O O O O O Hf Hf O O Hf O Hf O O O Hf O O O O Hf Hf O O Hf O O O O Hf Hf O O Hf Hf O O Hf O O Hf O O O Hf Hf O O O Hf O Hf O Hf O Sm O Sm O Gd O Gd O O O", "tags": "1110101011001010111000011000011000001001101011011110011011100010000111001111212221121112122211122121222212112221222121112112111221111221122122221111111111", "positions_angstrom": [[6.923, 8.807, 10.864], [9.995, 1.462, 10.428], [1.559, 8.744, 10.737], [9.895, 1.526, 6.258], [6.18, 3.787, 12.495], [2.95, 8.216, 5.535], [4.001, 4.028, 14.937], [3.954, 6.67, 8.96], [8.785, 3.193, 12.416], [9.506, 1.773, 12.009], [7.539, 0.433, 5.489], [5.524, 9.154, 5.46], [2.075, 5.034, 12.17], [8.316, 4.594, 7.901], [6.831, 0.454, 12.743], [4.426, 3.384, 8.783], [2.964, 0.99, 13.196], [7.253, 4.349, 9.08], [1.969, 1.912, 10.711], [0.412, 2.685, 6.8], [1.203, 8.597, 7.447], [1.874, 0.763, 8.425], [1.94, 2.366, 6.384], [7.566, 5.561, 10.098], [8.467, 6.189, 11.29], [10.326, 4.081, 6.236], [7.068, 9.426, 5.931], [8.041, 10.284, 8.53], [0.317, 2.795, 8.429], [5.605, 8.318, 10.073], [1.774, 1.131, 12.147], [9.375, 7.399, 7.481], [2.1, 6.208, 7.03], [9.219, 7.242, 5.863], [4.06, 9.236, 6.19], [2.875, 1.327, 7.235], [0.404, 1.68, 12.827], [3.12, 4.274, 8.455], [8.546, 5.795, 5.538], [7.7, 4.132, 13.224], [6.506, 9.367, 12.344], [1.636, 7.568, 6.257], [8.11, 7.758, 11.133], [5.764, 4.244, 8.43], [7.249, 3.052, 10.086], [6.03, 2.824, 11.146], [8.265, 1.59, 6.366], [4.245, 8.23, 9.194], [1.18, 5.979, 11.264], [4.615, 3.132, 10.4], [7.587, 10.036, 10.036], [0.289, 7.352, 5.33], [3.415, 0.221, 6.191], [10.05, 5.867, 11.261], [2.996, 8.871, 10.013], [9.588, 9.929, 8.194], [7.919, 5.675, 12.729], [6.025, 1.304, 11.615], [8.428, 0.672, 12.518], [7.849, 1.303, 7.945], [10.303, 8.498, 8.244], [2.657, 5.803, 8.504], [1.538, 5.954, 9.662], [7.112, 9.356, 7.563], [8.732, 4.411, 6.357], [4.313, 8.902, 7.741], [8.168, 8.371, 5.329], [0.888, 1.696, 9.489], [1.467, 10.022, 11.74], [0.272, 8.435, 9.806], [4.19, 2.051, 7.881], [7.878, 3.098, 5.864], [4.167, 9.622, 17.444], [7.674, 4.066, 14.808], [0.729, 3.239, 18.956], [0.736, 6.077, 18.958], [0.74, 4.161, 22.67], [6.034, 0.11, 17.224], [4.242, 4.162, 22.67], [0.741, 9.41, 22.67], [9.493, 1.752, 20.661], [4.189, 0.548, 19.014], [5.382, 2.619, 16.628], [7.742, 9.409, 22.67], [8.01, 9.781, 17.232], [4.195, 4.329, 17.05], [5.927, 6.961, 18.412], [4.243, 9.41, 22.67], [2.667, 7.028, 18.566], [5.992, 9.727, 20.85], [5.99, 1.754, 20.661], [9.493, 9.727, 20.85], [9.476, 5.808, 16.972], [4.26, 5.72, 18.931], [0.78, 4.531, 17.444], [2.491, 8.26, 22.241], [4.238, 6.97, 22.608], [4.151, 7.367, 13.719], [9.493, 3.01, 22.243], [7.837, 0.644, 19.01], [4.242, 5.595, 21.14], [7.744, 4.161, 22.671], [7.744, 6.968, 22.611], [4.243, 1.72, 22.617], [9.297, 7.059, 18.554], [2.492, 4.479, 20.852], [1.012, 9.504, 15.055], [2.663, 0.683, 16.937], [9.493, 4.474, 20.848], [5.992, 3.01, 22.244], [9.493, 8.259, 22.242], [9.732, 3.331, 16.881], [0.742, 6.968, 22.614], [4.244, 0.348, 21.145], [2.486, 7.006, 20.657], [7.616, 3.029, 18.219], [0.743, 1.719, 22.616], [7.564, 8.228, 18.473], [7.918, 4.456, 16.823], [0.826, 10.025, 16.907], [2.494, 1.757, 20.662], [9.531, 0.658, 16.915], [9.504, 1.972, 18.478], [2.492, 3.012, 22.245], [0.77, 0.647, 18.912], [9.938, 8.717, 17.67], [2.49, 1.972, 18.554], [5.993, 4.478, 20.852], [5.993, 7.003, 20.658], [5.937, 1.793, 18.439], [4.317, 8.255, 18.962], [4.234, 3.091, 18.739], [7.723, 5.753, 18.973], [7.743, 0.345, 21.143], [0.742, 5.597, 21.141], [5.321, 7.983, 16.737], [7.777, 8.987, 15.509], [7.742, 1.718, 22.612], [0.744, 0.347, 21.144], [6.045, 5.374, 16.976], [7.744, 5.594, 21.141], [9.495, 7.003, 20.659], [5.992, 8.26, 22.24], [2.493, 9.731, 20.853], [2.596, 9.095, 13.826], [4.066, 9.834, 15.264], [5.851, 8.66, 14.732], [2.506, 5.746, 17.009], [4.295, 1.612, 15.039], [2.248, 8.655, 17.511], [3.928, 5.292, 13.3], [1.572, 7.52, 11.813], [2.318, 3.262, 16.954], [6.154, 0.658, 14.156]]}, "structure_after_r2SCAN": {"cell_angstrom": [10.5, 10.5, 28.0], "elements": "Si O Si O O O O O O Si O O O O Si Si O Si O Si O O O O Si O Si Si O O Si O O Si Si Si O O O Si O Si O O O Si Si Si Si O O O O O O O O O O O Si Si O O Si O O Si O O O O Hf O O O O O O O O O O O Hf Hf Hf O Hf O O O O O Hf Hf O O Hf O Hf O O O Hf O O O O Hf Hf O O Hf O O O O Hf Hf O O Hf Hf O O Hf O O Hf O O O Hf Hf O O O Hf O Hf O Hf O Sm O Sm O Gd O Gd O O O", "tags": "1110101011001010111000011000011000001001101011011110011011100010000111001111212221121112122211122121222212112221222121112112111221111221122122221111111111", "positions_angstrom": [[6.925, 8.771, 10.843], [10.015, 1.389, 10.389], [1.511, 8.659, 10.708], [9.895, 1.526, 6.258], [6.26, 3.664, 12.415], [2.95, 8.216, 5.535], [4.18, 3.646, 14.794], [3.954, 6.67, 8.96], [8.85, 3.142, 12.288], [9.541, 1.69, 11.976], [7.539, 0.433, 5.489], [5.524, 9.154, 5.46], [1.994, 4.854, 12.05], [8.316, 4.594, 7.901], [6.859, 0.39, 12.726], [4.426, 3.384, 8.783], [3.019, 0.799, 13.088], [7.254, 4.312, 9.072], [1.979, 1.859, 10.709], [0.412, 2.685, 6.8], [1.203, 8.597, 7.447], [1.874, 0.763, 8.425], [1.94, 2.366, 6.384], [7.517, 5.49, 10.128], [8.44, 6.125, 11.301], [10.326, 4.081, 6.236], [7.068, 9.426, 5.931], [8.041, 10.284, 8.53], [0.317, 2.795, 8.429], [5.593, 8.323, 10.051], [1.786, 1.004, 12.115], [9.375, 7.399, 7.481], [2.1, 6.208, 7.03], [9.219, 7.242, 5.863], [4.06, 9.236, 6.19], [2.875, 1.327, 7.235], [0.431, 1.582, 12.804], [3.12, 4.274, 8.455], [8.546, 5.795, 5.538], [7.764, 4.008, 13.171], [6.51, 9.314, 12.312], [1.636, 7.568, 6.257], [8.072, 7.686, 11.121], [5.764, 4.244, 8.43], [7.273, 2.962, 9.994], [6.088, 2.706, 11.08], [8.265, 1.59, 6.366], [4.233, 8.229, 9.195], [1.134, 5.868, 11.208], [4.648, 3.094, 10.393], [7.611, 9.986, 10.022], [0.289, 7.352, 5.33], [3.415, 0.221, 6.191], [10.009, 5.8, 11.209], [2.958, 8.826, 10.0], [9.588, 9.929, 8.194], [7.91, 5.592, 12.741], [6.066, 1.186, 11.52], [8.453, 0.599, 12.456], [7.849, 1.303, 7.945], [10.303, 8.498, 8.244], [2.657, 5.803, 8.504], [1.493, 5.924, 9.603], [7.112, 9.356, 7.563], [8.732, 4.411, 6.357], [4.313, 8.902, 7.741], [8.168, 8.371, 5.329], [0.897, 1.682, 9.489], [1.392, 9.939, 11.669], [0.221, 8.36, 9.79], [4.19, 2.051, 7.881], [7.878, 3.098, 5.864], [4.365, 9.103, 17.224], [7.815, 3.82, 14.727], [0.94, 2.692, 18.69], [0.934, 5.528, 18.709], [0.936, 3.6, 22.408], [6.227, -0.408, 17.031], [4.437, 3.6, 22.408], [0.937, 8.849, 22.408], [9.689, 1.19, 20.398], [4.379, 0.022, 18.769], [5.59, 2.2, 16.506], [7.937, 8.848, 22.407], [8.208, 9.28, 17.016], [4.4, 3.871, 16.919], [6.116, 6.465, 18.197], [4.438, 8.848, 22.408], [2.848, 6.517, 18.329], [6.188, 9.166, 20.588], [6.186, 1.192, 20.399], [9.688, 9.165, 20.587], [9.702, 5.307, 16.746], [4.435, 5.207, 18.69], [0.983, 3.996, 17.199], [2.686, 7.698, 21.979], [4.434, 6.408, 22.346], [4.235, 6.854, 13.441], [9.688, 2.449, 21.981], [8.046, 0.097, 18.766], [4.438, 5.033, 20.878], [7.939, 3.599, 22.409], [7.94, 6.407, 22.348], [4.439, 1.158, 22.355], [9.518, 6.54, 18.31], [2.687, 3.917, 20.59], [1.119, 9.093, 14.865], [2.873, 0.167, 16.716], [9.688, 3.913, 20.586], [6.188, 2.448, 21.982], [9.688, 7.697, 21.979], [9.882, 2.836, 16.696], [0.937, 6.407, 22.352], [4.439, -0.214, 20.882], [2.682, 6.444, 20.394], [7.818, 2.493, 18.086], [0.938, 1.158, 22.354], [7.77, 7.67, 18.189], [8.1, 4.002, 16.769], [1.01, 9.52, 16.749], [2.689, 1.196, 20.4], [9.728, 0.15, 16.698], [9.687, 1.449, 18.252], [2.687, 2.45, 21.983], [0.975, 0.104, 18.674], [10.13, 8.206, 17.456], [2.688, 1.455, 18.334], [6.189, 3.916, 20.59], [6.188, 6.441, 20.396], [6.128, 1.274, 18.228], [4.507, 7.732, 18.727], [4.394, 2.576, 18.571], [7.951, 5.196, 18.695], [7.939, -0.217, 20.881], [0.937, 5.035, 20.878], [5.496, 7.45, 16.529], [7.992, 8.566, 15.262], [7.938, 1.157, 22.35], [0.939, -0.214, 20.882], [6.218, 4.896, 16.812], [7.94, 5.032, 20.879], [9.691, 6.441, 20.396], [6.187, 7.698, 21.978], [2.689, 9.169, 20.591], [2.745, 8.722, 13.626], [4.315, 9.351, 15.045], [6.057, 8.027, 14.492], [2.686, 5.239, 16.79], [4.254, 1.248, 15.028], [2.447, 8.143, 17.279], [3.996, 4.791, 13.056], [1.552, 7.402, 11.743], [2.547, 2.731, 16.708], [6.219, 0.698, 14.107]]}, "notes_on_the_results": {"known_limit": "Where our DFT code holds a lanthanide's 4f shell in the core, it uses pslibrary's PAW files with an added f projector. That projector was set by agreement with VASP, so a repeat in VASP isn't wholly independent. "}, "run_times": ["melt and quench of 2 cells with the learned potential PET-MAD, 64 runs (154 atoms): 2,703 to 4,880 s each on 4 vCPUs (AMD EPYC).", "r²SCAN relaxation in VASP, 128 runs (154 atoms): 825 to 3,685 s each on 16 vCPUs (AMD EPYC, Intel Xeon).", "HSE06 single point in VASP, 4 runs (154 atoms): 1,452 to 1,565 s each on 16 vCPUs (AMD EPYC)."]}